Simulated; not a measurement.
{"formula": "YCoP", "space_group": "P6_3/mmc", "property": "optical response and colour of a metal", "method": {"name": "r²SCAN", "program": "dft", "known_error": "In our tests on 21 metals, its reflectance near 633 nm missed the measured one by 4 percentage points in the median, but by 19 to 28 in copper, TiN and AuAl₂, and in an earlier test by 38 in VN."}, "notes": ["The spectrum is that of independent particles, without local fields or spin–orbit coupling. The free electrons' damping isn't calculated, but taken as 0.1 eV. The transitions between bands are smeared by 0.1 eV, and their lifetimes, which would smooth peaks and dips, are left out.", "A reflectance is a flat surface's at normal incidence, and the colour is that of its mirror reflection in daylight. They and ε are means over polarisations. The film is free-standing and has that mean ε, and the sunlight is AM1.5G. The sphere is far smaller than the wavelength, and a value for a range is a mean over photon energy. The dip is the lowest clear local minimum from 390 to 750 nm, and its place is only rough.", "These are the figures of the magnetic order that is given, and can change much with that order. The plasma energy and colour can be far off if the moments are false.", "The lowest plasmon is taken as the first energy at which ε₁ rises through zero with an ε₂ under 2, or under 5 if that zero is sharp. The strongest peak of energy loss can lie far higher. Over 8 eV ε₁ often grazes zero, so the plasmon can be many eV wide, and another zero could have counted. Its energy hasn't been tested against measurement.", "The remaining notes are on the crystal's structure and ground state.", "r²SCAN puts the magnetic metals Cr, Fe and Co too low in energy beside many of their compounds, so one that has been made can seem unstable, most of all where that element is among its competing phases.", "r²SCAN can give a metal moments that are too large, or that the real one lacks, and can choose the wrong order."], "caution": "The crystal's structure or ground state is in some doubt; see the notes after the results.", "values": {"unscreened_plasma_energy_of_free_electrons_eV": 3.86, "least_unscreened_plasma_energy_over_polarisations_eV": 1.64, "polarisation_of_plasmon_and_onset": "across c", "lowest_plasmon_eV": 17.19, "interband_onset_eV": null, "reflectance_percent": {"450 nm": 33, "550 nm": 50, "633 nm": 59, "650 nm": 60}, "permittivity_at_633_nm": {"ε1": -4.9, "ε2": 11}, "dip_in_reflectance": {"wavelength_nm": 400, "reflectance_percent": 21}, "interband_ε2": {"0.5 eV": 44, "0.75 eV": 47, "1 eV": 24, "1.25 eV": 20, "1.5 eV": 20, "2 eV": 10, "3 eV": 4.2, "5 eV": 8.8}, "plasmonic_quality_−ε1/ε2_at_633_nm": 0.45, "colour_CIELAB": {"L*": 77, "a*": -1, "b*": 21, "C*": 21}, "sunlight_absorbed_by_an_opaque_piece_percent": 45, "daylight_through_a_10_nm_film_percent": 44, "width_of_hyperbolic_range_eV": 0.0, "absorption_of_a_small_sphere_in_water_um2_per_um3": {"400 to 700 nm": 30, "700 to 1350 nm": 5.7}, "mean_interband_ε2_from_800_to_2500_nm": 31}, "structure": {"cell": {"a": 3.825, "c": 15.955}, "sites": [["Y", "2a", 0, 0, 0], ["Y", "2b", 0, 0, 0.25], ["Co", "4f", "1/3", "2/3", 0.1277], ["P", "4f", "1/3", "2/3", 0.624]], "relaxed_in": "r²SCAN", "starting_structure": "a guess, made by putting other elements into another crystal's structure, and relaxing or resizing it with learned potentials"}, "ground_state": {"method": "r²SCAN", "program": "dft", "energy_above_hull_meV_per_atom": 169, "magnetic_order": "ferromagnetic", "kind_of_order_is_decided_in_this_method": false}, "notes_on_the_results": {"notes": ["The free electrons' plasma energy is 3.86 eV (4.6 across c and 1.6 along c). The plasmon is given for light polarised across c, where the crystal conducts best. That polarisation's ε₁ first rises through zero at 2.78 eV, but with an ε₂ of 4.3 that is too damped to count as a plasmon. With such a loss a zero counts only if its width is under a fifth of its energy, and this one's width is 1.08 eV. The lowest zero that is sharp, or has little loss, is the plasmon at 17.19 eV.", "Up to 8 eV, the mean ε₂ of the transitions between bands has a local peak of 9.5 at 4.7 eV. For light polarised across c, the ε₂ of the transitions between bands is already over 1 at 0.3 eV, the lowest energy that is looked at, so no onset is given. A clear window, in which it stays under 1 just above the plasmon, is looked for only where the plasmon lies under 5 eV.", "At 633 nm, by axis, ε is −8.1 + 8.8i across c and 1.4 + 15i along c. Depending on the polarisation, it reflects 65% across c and 48% along c, a contrast of 17 points.", "Between 0.5 and 5 eV, a small sphere of it in water absorbs with its most prominent peak at 2.56 eV, where its cross-section for each volume is 41 μm² per μm³ and ε is −1.8 + 5.0i for the polarisation that absorbs most. The sphere's plasmon needs ε₁ near −3.5 and a small ε₂.", "From 0.3 eV, the lowest energy that is looked at, to 2.30 eV, ε₁ is negative for one polarisation and positive for another, and that is the widest of several such stretches. But to count as hyperbolic it has to be larger in size than ε₂ in both, and no such range is 0.05 eV wide. Within that stretch it comes nearest at 1.47 eV, where ε is −12 + 22i across c and 9.6 + 17i along c.", "The remaining notes are on the crystal's structure and ground state.", "Another structure of this formula, one from Alexandria in space group I4_1md, lies 6 meV per atom below the crystal.", "The magnetic order is undecided, since the lowest states are too close to rank with confidence."]}, "run_times": {"this_property": ["r²SCAN single point with independent-particle optics (12 atoms, 676 k-points, 171 bands, k·p interpolation between the k-points, spin-polarised): 90 s on 16 vCPUs (Intel Xeon)."]}}